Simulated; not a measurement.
{"subject": "A step of wet etching: the Si–N bond of Si(OH)–NH at a corner of the cage Si₄(NH)₆, whose other corners bear H, attacked in water by H₃PO₄, with 3 further water molecules", "context": "The cluster is a free molecule that stands for one site of silicon nitride, with no lattice to hold it. The etchant is met in hot phosphoric acid. Clusters and etchants are crossed systematically, so this needn't be a workable etch, and one step's rate isn't a film's etch rate.", "cluster_smiles": "O[Si:1]12N[SiH]3N[SiH](N[SiH](N3)[NH:2]1)N2", "etchant_smiles": "[OH:3]P(O)(O)=O", "numbered_atoms": "1 is the centre, 2 leaves it, and 3 or an atom like it attacks. Protons on N, O, S and halogens are free to move, so the names are of the starting forms.", "total_charge": 0, "method": {"search": "A learned potential (OrbMol-v2), with a correction for the solvent that we fitted to DFT, searched at random for the complexes, intermediates and saddles, with protons passing directly or by way of the other molecules. It kept only paths on which the named etchant breaks the named bond, though a water may bind the centre too, and which leave the cluster's other bonds whole. So an attack by another of the molecules, on another bond or on a capping group may be faster. Most of that search ran on a quicker network that we taught to copy the potential, which then refined the lowest. All structures are closed shells, so no path by way of radicals, or of the solid's own electrons and holes, was searched.", "structures_and_vibrations": "B3LYP-D4 in PySCF, in a C-PCM continuum of water with SMD's radii (but at least 2 Å for metals), then converged the lowest candidates, followed each saddle downhill to both its ends by relaxations in short steps, and gave the vibrations, by differences of its forces. Its basis is def2-SVP on H to F, and def2-TZVP on heavier atoms without the main groups' f functions, with diffuse functions on N, chalcogens and halogens. Every structure, vibration and energy here is from DFT or beyond. ", "energies": "Final energies are single points by PySCF, in the def2-TZVPD basis with density fitting, in SMD's continuum of water at 25 °C, with SMD18's radii for Br and I and at least 2 Å for each metal. Elements past Kr have def2's scalar-relativistic core potentials, and there is no other relativity, no spin–orbit coupling and no counterpoise correction. The second continuum is C-PCM, with 1.2 times the van der Waals radii (1.32 Å for H, and at least 2.4 Å for metals) and no surface tensions. The values in a vacuum are on the same structures. There most ions with two or more negative charges don't bind their last electrons, which only the basis holds in.", "charges_and_bond_orders": "Charges, Wiberg's bond orders (both in intrinsic atomic orbitals) and frontier levels are ωB97M-V's in SMD. Atoms are numbered by their lines in that point's own structure, and angles are in degrees.", "free_energies": "A free energy adds to each method's energy the zero-point and thermal terms of a rigid rotor and harmonic oscillator, with Grimme's free-rotor entropy for soft modes, at 1 mol/L. Each state is the lowest arrangement that was found for it, with no symmetry number or entropy of conformers, so values are for one bond. Changes of conformer and of hydrogen bonds, the moves of protons away from an intermediate's centre or within the reactants' and products' complexes, and a metal's uptake of water are all taken to be fast.", "barriers_and_rates": "The barrier is the largest rise in free energy along the path, from the separate reactants, their complex, or any intermediate that is reached before that rise's top. B3LYP-D4, with estimated thermal terms, judges which minima off the path are so reached. But where such a minimum seemed deep enough to raise the barrier, and its way in lay within about 30 kJ/mol of that top, ωB97M-V at 25 °C settles it for all methods. Every method's barrier is along the path that is lowest by ωB97M-V, which needn't be its own lowest. Rates are Eyring's, with no tunnelling or recrossing. The continuum is that of pure water at 25 °C at every temperature, which is a rough stand-in for a hot or concentrated bath, and its own entropy is counted in the energy. Bringing molecules together costs a gas's entropy here, so a barrier from the separate reactants probably grows too fast with temperature, by roughly 15 kJ/mol in 100 K, and these rates give no reliable activation energy."}, "known_errors": "These calculations missed their check against measurements, in every method. On 31 measured rates of molecules in water, ωB97M-V's barriers are 13 kJ/mol (17%) off on average, which is over a hundredfold in rate. It orders 49 of 53 clearly different pairs of molecules' rates rightly, but its differences are about as far off as the measured ones are large. Against 19 etch rates of Si, Ge and their compounds, each taken as one site's barrier, it's 27 kJ/mol (30%) off, and orders only 16 of 21 clear pairs rightly, so it doesn't predict selectivities. Its 22 activation energies are 30 kJ/mol (51%) too low on average. No molecule tested an oxidation, fluoride's attack on Si, or any bond of Si or Ge but Si–O, and nothing tested HfO₂, ZrO₂, a low-k film or any III–V compound but AlN. For Si–N bonds, ωB97M-V's barriers are 38 kJ/mol (40%) too low on average against six etch rates of silicon nitride, and they wrongly make it faster than silica in dilute HF. In our own tests, three new searches in place of the one, with an earlier and less thorough way of following them up, moved 102 barriers by 4 kJ/mol (6%) on average, 13 of them by over 10, and by at most 26. Converging and vibrating the structures again in a triple-zeta basis on every atom moved 21 smaller cases' barriers by 1.2 kJ/mol (1.4%) on average, and by at most 4. The forces leave out the grid's response. Adding it, on a finer grid, moved 34 structures' free energies by 0.3 kJ/mol on average (0.4% of a typical barrier), and by at most 3.", "separate_reactants": {"about": "The zero of every level is the cluster alone at 1 mol/L, and the etchant together with its waters at 1 mol/L, each in the continuum.", "cluster": {"centre": "Si2", "centre's_charge": 1.79, "centre's_neighbours": [{"atoms": "Si2–N10", "group": "NH(Si), which leaves", "length_ang": 1.742, "bond_order": 0.73, "charge": -1.21, "hydrogen_bonds_accepted": 0}, {"atoms": "Si2–O1", "group": "OH", "length_ang": 1.64, "bond_order": 0.78, "charge": -0.89, "hydrogen_bonds_accepted": 0, "angle_from_the_leaving_atom": 107}, {"atoms": "Si2–N3", "group": "NH(Si)", "length_ang": 1.741, "bond_order": 0.74, "charge": -1.21, "hydrogen_bonds_accepted": 0, "angle_from_the_leaving_atom": 109}, {"atoms": "Si2–N11", "group": "NH(Si)", "length_ang": 1.732, "bond_order": 0.76, "charge": -1.21, "hydrogen_bonds_accepted": 0, "angle_from_the_leaving_atom": 107}], "highest_filled_eV": -9.28, "lowest_empty_eV": 0.709}, "etchant_with_its_waters": {"molecules": "H₃PO₄ + 3 H₂O", "highest_filled_eV": -11.023, "imaginary_modes_counted_as_real_per_cm": ["14i"]}}, "mechanism": "associative: the centre takes a new group, and the bond breaks afterwards", "lowest_path_found": [{"point": "the reactants' complex", "molecules": "Si₄H₁₁N₆O⁺ + H₂PO₄⁻ + 3 H₂O", "free_energy_at_25_C_kJ_per_mol": {"ωB97M-V": -13.3, "PBE0-D3(BJ)": -29.1, "r²SCAN-D4": -26.8, "LC-ωPBE-D3(BJ)": -23.6, "ωB97M-V in C-PCM": -13.5}, "energy_without_thermal_terms_by_ωB97M-V_kJ_per_mol": -84.4, "centre": "Si2", "centre's_charge": 1.81, "centre's_neighbours": [{"atoms": "Si2–N10", "group": "NH(Si), which leaves", "length_ang": 1.734, "bond_order": 0.74, "charge": -1.18, "hydrogen_bonds_accepted": 1}, {"atoms": "Si2–O1", "group": "OH", "length_ang": 1.599, "bond_order": 0.89, "charge": -0.91, "hydrogen_bonds_accepted": 0, "angle_from_the_leaving_atom": 117}, {"atoms": "Si2–N3", "group": "NH₂(Si)", "length_ang": 1.844, "bond_order": 0.56, "charge": -0.98, "hydrogen_bonds_accepted": 0, "angle_from_the_leaving_atom": 101}, {"atoms": "Si2–N11", "group": "NH(Si)", "length_ang": 1.706, "bond_order": 0.81, "charge": -1.2, "hydrogen_bonds_accepted": 0, "angle_from_the_leaving_atom": 109}]}, {"point": "saddle 1", "what": "Between the two ends of its descents, Si2–O16 forms.", "unstable_mode_per_cm": "90i", "that_mode_mostly_changes": ["Si2–O16"], "free_energy_at_25_C_kJ_per_mol": {"ωB97M-V": -2.8, "PBE0-D3(BJ)": -8.8, "r²SCAN-D4": -10.7, "LC-ωPBE-D3(BJ)": -8.5, "ωB97M-V in C-PCM": -0.3}, "energy_without_thermal_terms_by_ωB97M-V_kJ_per_mol": -82.5, "centre": "Si2", "centre's_charge": 1.77, "centre's_neighbours": [{"atoms": "Si2–N10", "group": "NH₂(Si), which leaves", "length_ang": 1.897, "bond_order": 0.52, "charge": -0.95, "hydrogen_bonds_accepted": 0}, {"atoms": "Si2–O1", "group": "OH", "length_ang": 1.62, "bond_order": 0.84, "charge": -0.9, "hydrogen_bonds_accepted": 0, "angle_from_the_leaving_atom": 97}, {"atoms": "Si2–N3", "group": "NH(Si)", "length_ang": 1.726, "bond_order": 0.76, "charge": -1.2, "hydrogen_bonds_accepted": 0, "angle_from_the_leaving_atom": 98}, {"atoms": "Si2–N11", "group": "NH(Si)", "length_ang": 1.725, "bond_order": 0.76, "charge": -1.2, "hydrogen_bonds_accepted": 0, "angle_from_the_leaving_atom": 98}, {"atoms": "Si2–O16", "group": "O(P)", "length_ang": 2.498, "bond_order": 0.15, "charge": -1.03, "hydrogen_bonds_accepted": 1, "angle_from_the_leaving_atom": 178}]}, {"point": "intermediate 1", "what": "an adduct", "molecules": "Si₄H₁₃PN₆O₅ + 3 H₂O", "energy_without_thermal_terms_by_ωB97M-V_kJ_per_mol": -103.0, "note": "It's the same molecule as intermediate 2, but for its conformer and any protons away from the centre, with a like group named as the one that leaves. So no saddle need be crossed between them.", "centre": "Si2", "centre's_charge": 1.76, "centre's_neighbours": [{"atoms": "Si2–N10", "group": "NH₂(Si), which leaves", "length_ang": 2.16, "bond_order": 0.33, "charge": -0.96, "hydrogen_bonds_accepted": 0}, {"atoms": "Si2–O1", "group": "OH", "length_ang": 1.668, "bond_order": 0.74, "charge": -0.9, "hydrogen_bonds_accepted": 0, "angle_from_the_leaving_atom": 80}, {"atoms": "Si2–N3", "group": "NH(Si)", "length_ang": 1.74, "bond_order": 0.75, "charge": -1.19, "hydrogen_bonds_accepted": 0, "angle_from_the_leaving_atom": 89}, {"atoms": "Si2–N11", "group": "NH(Si)", "length_ang": 1.757, "bond_order": 0.71, "charge": -1.17, "hydrogen_bonds_accepted": 1, "angle_from_the_leaving_atom": 88}, {"atoms": "Si2–O12", "group": "O(P)", "length_ang": 1.767, "bond_order": 0.54, "charge": -0.98, "hydrogen_bonds_accepted": 0, "angle_from_the_leaving_atom": 171}]}, {"point": "intermediate 2", "what": "an adduct", "molecules": "Si₄H₁₃PN₆O₅ + 3 H₂O", "free_energy_at_25_C_kJ_per_mol": {"ωB97M-V": -29.9, "PBE0-D3(BJ)": -38.9, "r²SCAN-D4": -38.4, "LC-ωPBE-D3(BJ)": -41.2, "ωB97M-V in C-PCM": -29.2}, "energy_without_thermal_terms_by_ωB97M-V_kJ_per_mol": -93.7, "note": "It's the same molecule as intermediate 1, but for its conformer and any protons away from the centre, with a like group named as the one that leaves. So no saddle need be crossed between them.", "centre": "Si2", "centre's_charge": 1.76, "centre's_neighbours": [{"atoms": "Si2–N10", "group": "NH(Si), which leaves", "length_ang": 1.735, "bond_order": 0.77, "charge": -1.19, "hydrogen_bonds_accepted": 0}, {"atoms": "Si2–O1", "group": "OH", "length_ang": 1.648, "bond_order": 0.79, "charge": -0.91, "hydrogen_bonds_accepted": 0, "angle_from_the_leaving_atom": 127}, {"atoms": "Si2–N3", "group": "NH₂(Si)", "length_ang": 2.18, "bond_order": 0.32, "charge": -0.97, "hydrogen_bonds_accepted": 0, "angle_from_the_leaving_atom": 88}, {"atoms": "Si2–N11", "group": "NH(Si)", "length_ang": 1.779, "bond_order": 0.66, "charge": -1.16, "hydrogen_bonds_accepted": 1, "angle_from_the_leaving_atom": 114}, {"atoms": "Si2–O16", "group": "O(P)", "length_ang": 1.783, "bond_order": 0.52, "charge": -0.98, "hydrogen_bonds_accepted": 0, "angle_from_the_leaving_atom": 92}], "imaginary_modes_counted_as_real_per_cm": ["20i"]}, {"point": "saddle 2", "what": "Between the two ends of its descents, H32 moves from O15 to N11.", "unstable_mode_per_cm": "784i", "that_mode_mostly_changes": ["N11–H32", "O15–H32"], "free_energy_at_25_C_kJ_per_mol": {"ωB97M-V": -27.4, "PBE0-D3(BJ)": -40.5, "r²SCAN-D4": -41.4, "LC-ωPBE-D3(BJ)": -42.0, "ωB97M-V in C-PCM": -24.8}, "energy_without_thermal_terms_by_ωB97M-V_kJ_per_mol": -87.7, "centre": "Si2", "centre's_charge": 1.76, "centre's_neighbours": [{"atoms": "Si2–N10", "group": "NH(Si), which leaves", "length_ang": 1.735, "bond_order": 0.77, "charge": -1.19, "hydrogen_bonds_accepted": 0}, {"atoms": "Si2–O1", "group": "OH", "length_ang": 1.647, "bond_order": 0.79, "charge": -0.91, "hydrogen_bonds_accepted": 0, "angle_from_the_leaving_atom": 127}, {"atoms": "Si2–N3", "group": "NH₂(Si)", "length_ang": 2.135, "bond_order": 0.35, "charge": -0.96, "hydrogen_bonds_accepted": 0, "angle_from_the_leaving_atom": 89}, {"atoms": "Si2–N11", "group": "NH(Si)", "length_ang": 1.81, "bond_order": 0.61, "charge": -1.1, "hydrogen_bonds_accepted": 1, "angle_from_the_leaving_atom": 114}, {"atoms": "Si2–O16", "group": "O(P)", "length_ang": 1.772, "bond_order": 0.54, "charge": -0.99, "hydrogen_bonds_accepted": 0, "angle_from_the_leaving_atom": 92}], "other_changing_bonds": [{"atoms": "N11–H32", "length_ang": 1.357, "bond_order": 0.35}, {"atoms": "O15–H32", "length_ang": 1.158, "bond_order": 0.47}]}, {"point": "intermediate 3", "what": "an adduct", "molecules": "Si₄H₁₃PN₆O₅ + 3 H₂O", "free_energy_at_25_C_kJ_per_mol": {"PBE0-D3(BJ)": -42.9, "r²SCAN-D4": -42.3, "LC-ωPBE-D3(BJ)": -46.6, "ωB97M-V in C-PCM": -28.8}, "energy_without_thermal_terms_by_ωB97M-V_kJ_per_mol": -109.2, "note": "It's the same molecule as intermediate 4, but for its conformer and any protons away from the centre, with a like group named as the one that leaves. So no saddle need be crossed between them.", "centre": "Si2", "centre's_charge": 1.78, "centre's_neighbours": [{"atoms": "Si2–N10", "group": "NH(Si), which leaves", "length_ang": 1.732, "bond_order": 0.77, "charge": -1.19, "hydrogen_bonds_accepted": 0}, {"atoms": "Si2–O1", "group": "OH", "length_ang": 1.643, "bond_order": 0.8, "charge": -0.91, "hydrogen_bonds_accepted": 0, "angle_from_the_leaving_atom": 127}, {"atoms": "Si2–N3", "group": "NH₂(Si)", "length_ang": 2.151, "bond_order": 0.34, "charge": -0.96, "hydrogen_bonds_accepted": 0, "angle_from_the_leaving_atom": 89}, {"atoms": "Si2–N11", "group": "NH₂(Si)", "length_ang": 1.857, "bond_order": 0.55, "charge": -0.98, "hydrogen_bonds_accepted": 0, "angle_from_the_leaving_atom": 114}, {"atoms": "Si2–O16", "group": "O(P)", "length_ang": 1.724, "bond_order": 0.59, "charge": -1.0, "hydrogen_bonds_accepted": 0, "angle_from_the_leaving_atom": 94}]}, {"point": "intermediate 4", "what": "an adduct", "molecules": "Si₄H₁₃PN₆O₅ + 3 H₂O", "energy_without_thermal_terms_by_ωB97M-V_kJ_per_mol": -104.3, "note": "It's the same molecule as intermediate 3, but for its conformer and any protons away from the centre, with a like group named as the one that leaves. So no saddle need be crossed between them.", "centre": "Si2", "centre's_charge": 1.78, "centre's_neighbours": [{"atoms": "Si2–N10", "group": "NH₂(Si), which leaves", "length_ang": 2.143, "bond_order": 0.35, "charge": -0.96, "hydrogen_bonds_accepted": 0}, {"atoms": "Si2–O1", "group": "OH", "length_ang": 1.659, "bond_order": 0.76, "charge": -0.89, "hydrogen_bonds_accepted": 0, "angle_from_the_leaving_atom": 80}, {"atoms": "Si2–N3", "group": "NH(Si)", "length_ang": 1.727, "bond_order": 0.78, "charge": -1.19, "hydrogen_bonds_accepted": 0, "angle_from_the_leaving_atom": 89}, {"atoms": "Si2–N11", "group": "NH₂(Si)", "length_ang": 1.848, "bond_order": 0.56, "charge": -0.98, "hydrogen_bonds_accepted": 0, "angle_from_the_leaving_atom": 86}, {"atoms": "Si2–O12", "group": "O(P)", "length_ang": 1.722, "bond_order": 0.6, "charge": -1.0, "hydrogen_bonds_accepted": 0, "angle_from_the_leaving_atom": 173}]}, {"point": "saddle 3", "what": "Between the two ends of its descents, Si2–N10 breaks.", "unstable_mode_per_cm": "109i", "that_mode_mostly_changes": ["Si2–N10"], "free_energy_at_25_C_kJ_per_mol": {"ωB97M-V": -26.2, "PBE0-D3(BJ)": -35.7, "r²SCAN-D4": -35.4, "ωB97M-V in C-PCM": -18.5}, "energy_without_thermal_terms_by_ωB97M-V_kJ_per_mol": -101.2, "centre": "Si2", "centre's_charge": 1.81, "centre's_neighbours": [{"atoms": "Si2–N10", "group": "NH₂(Si), which leaves", "length_ang": 2.438, "bond_order": 0.2, "charge": -0.99, "hydrogen_bonds_accepted": 0}, {"atoms": "Si2–O1", "group": "OH", "length_ang": 1.645, "bond_order": 0.78, "charge": -0.89, "hydrogen_bonds_accepted": 0, "angle_from_the_leaving_atom": 75}, {"atoms": "Si2–N3", "group": "NH(Si)", "length_ang": 1.712, "bond_order": 0.8, "charge": -1.19, "hydrogen_bonds_accepted": 0, "angle_from_the_leaving_atom": 85}, {"atoms": "Si2–N11", "group": "NH₂(Si)", "length_ang": 1.828, "bond_order": 0.58, "charge": -0.98, "hydrogen_bonds_accepted": 0, "angle_from_the_leaving_atom": 82}, {"atoms": "Si2–O12", "group": "O(P)", "length_ang": 1.685, "bond_order": 0.65, "charge": -0.99, "hydrogen_bonds_accepted": 0, "angle_from_the_leaving_atom": 173}]}, {"point": "the products' complex", "molecules": "Si₄H₁₃PN₆O₅ + 3 H₂O", "free_energy_at_25_C_kJ_per_mol": {"ωB97M-V": -123.5, "PBE0-D3(BJ)": -130.6, "r²SCAN-D4": -136.0, "LC-ωPBE-D3(BJ)": -130.8, "ωB97M-V in C-PCM": -119.5}, "energy_without_thermal_terms_by_ωB97M-V_kJ_per_mol": -192.1, "centre": "Si2", "centre's_charge": 1.85, "centre's_neighbours": [{"atoms": "Si2–N10", "group": "NH₃(Si), which leaves", "length_ang": 4.82, "bond_order": 0, "charge": -0.81, "hydrogen_bonds_accepted": 0}, {"atoms": "Si2–O1", "group": "OH", "length_ang": 1.647, "bond_order": 0.75, "charge": -0.9, "hydrogen_bonds_accepted": 0}, {"atoms": "Si2–N3", "group": "NH(Si)", "length_ang": 1.71, "bond_order": 0.78, "charge": -1.2, "hydrogen_bonds_accepted": 0}, {"atoms": "Si2–N11", "group": "NH(Si)", "length_ang": 1.703, "bond_order": 0.79, "charge": -1.2, "hydrogen_bonds_accepted": 0}, {"atoms": "Si2–O12", "group": "O(P)", "length_ang": 1.656, "bond_order": 0.67, "charge": -0.98, "hydrogen_bonds_accepted": 0}]}], "barrier": {"at_25_C_kJ_per_mol": {"ωB97M-V": 10.4, "PBE0-D3(BJ)": 20.3, "r²SCAN-D4": 16.1, "LC-ωPBE-D3(BJ)": 15.1, "ωB97M-V in C-PCM": 13.2}, "range_over_the_methods_kJ_per_mol": 9.9, "that_range_as_percent_of_ωB97M-V's_barrier": 95, "by_ωB97M-V_it_runs": "from the reactants' complex to saddle 1", "its_parts_by_ωB97M-V_kJ_per_mol": {"energy_in_a_vacuum": 14.0, "the_continuum": -12.0, "zero_point_energy": 4.2, "thermal_enthalpy": -3.0, "minus_T_times_entropy": 7.3}}, "rates": [{"celsius": 25, "barrier_by_ωB97M-V_kJ_per_mol": 10.4, "log10_of_the_rate_per_second_with_1_mol_per_L_of_etchant": {"ωB97M-V": 11.0, "PBE0-D3(BJ)": 9.2, "r²SCAN-D4": 10.0, "LC-ωPBE-D3(BJ)": 10.1, "ωB97M-V in C-PCM": 10.5}, "log10_of_the_dilute_rate_constant_from_the_separate_reactants_by_ωB97M-V_L_per_mol_s": "so high that the reactants' meeting would limit it"}, {"celsius": 80, "barrier_by_ωB97M-V_kJ_per_mol": 11.4, "log10_of_the_rate_per_second_with_1_mol_per_L_of_etchant": {"ωB97M-V": 11.2, "PBE0-D3(BJ)": 9.7, "r²SCAN-D4": 10.3, "LC-ωPBE-D3(BJ)": 10.5, "ωB97M-V in C-PCM": 10.8}}, {"celsius": 160, "barrier_by_ωB97M-V_kJ_per_mol": 27.7, "log10_of_the_rate_per_second_with_1_mol_per_L_of_etchant": {"ωB97M-V": 9.6, "PBE0-D3(BJ)": 10.2, "r²SCAN-D4": 10.6, "LC-ωPBE-D3(BJ)": 10.3, "ωB97M-V in C-PCM": 9.3}}], "another_path": {"mechanism": "direct: no adduct of the new group was found to lie on the path", "points": ["the reactants' complex", {"point": "saddle 4", "what": "Between the two ends of its descents, Si2–O12 forms and Si2–N10 breaks.", "unstable_mode_per_cm": "79i", "that_mode_mostly_changes": ["Si2–O12"], "free_energy_at_25_C_kJ_per_mol": {"ωB97M-V": 7.6, "PBE0-D3(BJ)": 1.4, "r²SCAN-D4": 2.4, "LC-ωPBE-D3(BJ)": -0.5, "ωB97M-V in C-PCM": 12.0}, "energy_without_thermal_terms_by_ωB97M-V_kJ_per_mol": -60.4, "centre": "Si2", "centre's_charge": 1.78, "centre's_neighbours": [{"atoms": "Si2–N10", "group": "NH₂(Si), which leaves", "length_ang": 1.885, "bond_order": 0.53, "charge": -0.96, "hydrogen_bonds_accepted": 0}, {"atoms": "Si2–O1", "group": "OH", "length_ang": 1.613, "bond_order": 0.85, "charge": -0.9, "hydrogen_bonds_accepted": 0, "angle_from_the_leaving_atom": 98}, {"atoms": "Si2–N3", "group": "NH(Si)", "length_ang": 1.713, "bond_order": 0.8, "charge": -1.2, "hydrogen_bonds_accepted": 0, "angle_from_the_leaving_atom": 99}, {"atoms": "Si2–N11", "group": "NH(Si)", "length_ang": 1.744, "bond_order": 0.71, "charge": -1.17, "hydrogen_bonds_accepted": 1, "angle_from_the_leaving_atom": 100}, {"atoms": "Si2–O12", "group": "O(P)", "length_ang": 2.546, "bond_order": 0.14, "charge": -1.08, "hydrogen_bonds_accepted": 0, "angle_from_the_leaving_atom": 173}], "other_imaginary_modes_counted_as_real_per_cm": ["56i"]}, "the products' complex"], "barrier_at_25_C_kJ_per_mol": {"ωB97M-V": 20.9, "PBE0-D3(BJ)": 30.5, "r²SCAN-D4": 29.2, "LC-ωPBE-D3(BJ)": 23.1, "ωB97M-V in C-PCM": 25.5}}, "net_reaction": {"about": "That bond's reaction with the neutral reagent, between separate molecules in the continuum with no explicit water, each at 1 mol/L but for water, which is pure. The form of N[SiH]1N[SiH]2N[SiH](N1)N[Si](O)(OP(=O)(O)O)N2 that is used has NH₃(Si) and O(P) in place of the named form's NH₂(Si) and OH(P), since none was found that is clearly lower by ωB97M-V. Against eight measured equilibria, ωB97M-V's net reactions are 28 kJ/mol (109%) too favourable for the four in which HF replaces a borate's OH, and 6 (47%) off on average for the rest.", "smiles": "O=P(O)(O)O + O[Si]12N[SiH]3N[SiH](N[SiH](N3)N1)N2 >> N[SiH]1N[SiH]2N[SiH](N1)N[Si](O)(OP(=O)(O)O)N2", "free_energy_at_25_C_kJ_per_mol": {"ωB97M-V": -132.5, "PBE0-D3(BJ)": -139.3, "r²SCAN-D4": -144.5, "LC-ωPBE-D3(BJ)": -140.9, "ωB97M-V in C-PCM": -120.8}, "energy_without_thermal_terms_by_ωB97M-V_kJ_per_mol": -189.3}, "other_saddles_or_held_points": {"about": "These are the structures' own B3LYP-D4 energies, with no thermal terms, above the reactants' complex. None is on the paths above.", "list": [{"between": ["the products' complex", "intermediate 1"], "is_a_saddle": true, "energy_kJ_per_mol": 11.5, "changing_bonds_ang": ["Si–N 2.38"]}, {"between": ["the reactants' complex", "intermediate 2"], "is_a_saddle": true, "energy_kJ_per_mol": 27.6, "changing_bonds_ang": ["Si–O 2.51"]}]}, "starts_in_the_search": 10644, "series": ["SiR with three bridges to the cage Si₄(NH)₆, in which what changes is the group R on the centre", "Si(OH)–NH at a corner of the cage Si₄(NH)₆, whose other corners bear H with each etchant"], "structures_ang": {"the separate cluster": ["O -0.471 0.490 3.130", "Si -0.178 0.280 1.530", "N -0.649 1.654 0.571", "Si -0.497 1.411 -1.148", "N 1.178 1.017 -1.428", "Si 1.766 -0.372 -0.566", "N 0.740 -1.706 -1.033", "Si -0.952 -1.467 -0.688", "N -1.400 -0.021 -1.558", "N -1.098 -1.107 1.015", "N 1.479 -0.026 1.129", "H -0.123 1.284 3.564", "H -1.540 2.064 0.862", "H -0.935 2.589 -1.921", "H 1.811 1.819 -1.364", "H 3.190 -0.665 -0.810", "H 1.114 -2.621 -0.771", "H -1.772 -2.630 -1.077", "H -1.519 -0.163 -2.565", "H -2.061 -1.134 1.363", "H 1.919 -0.696 1.766"], "the reactants' complex": ["O -1.281 2.333 1.801", "Si -1.066 0.753 1.681", "N 0.700 0.375 1.310", "Si 1.091 -1.458 1.324", "N 0.521 -2.039 2.830", "Si -1.177 -1.779 3.184", "N -2.038 -2.424 1.823", "Si -1.626 -1.802 0.260", "N 0.082 -2.032 0.066", "N -1.854 -0.054 0.364", "N -1.459 -0.057 3.130", "O -0.076 3.258 -2.030", "P 0.203 1.796 -2.237", "O 0.612 1.614 -3.759", "O -1.146 0.935 -2.146", "O 1.230 1.183 -1.304", "O -0.064 4.162 0.452", "O 2.197 -1.221 -2.019", "O 1.084 -0.886 -4.457", "H -0.788 3.035 1.254", "H 1.300 0.880 1.977", "H 2.535 -1.586 1.113", "H 1.178 -1.979 3.612", "H -1.547 -2.365 4.480", "H -2.146 -3.442 1.854", "H -2.413 -2.381 -0.837", "H 0.487 -1.920 -0.868", "H -2.845 0.209 0.321", "H -1.281 0.448 4.000", "H 0.940 0.753 0.353", "H 0.786 0.666 -4.053", "H -1.369 0.607 -1.227", "H 0.861 4.239 0.735", "H -0.027 3.842 -0.497", "H 1.933 -0.303 -1.741", "H 3.160 -1.259 -1.924", "H 1.586 -1.139 -3.639", "H 1.719 -0.960 -5.186"], "saddle 1": ["O 2.535 1.519 -0.010", "Si 1.121 1.081 -0.667", "N 0.811 -0.582 -1.013", "Si -0.499 -0.948 -2.090", "N -1.875 0.005 -1.570", "Si -1.649 1.741 -1.486", "N -1.148 2.215 -3.087", "Si 0.202 1.380 -3.723", "N -0.067 -0.307 -3.654", "N 1.512 1.654 -2.433", "N -0.301 2.028 -0.429", "O 3.005 0.368 2.350", "P 1.636 -0.221 2.539", "O 1.717 -1.782 2.204", "O 1.248 -0.127 4.077", "O 0.566 0.418 1.676", "O -1.902 -0.640 1.282", "O -0.734 -2.851 2.205", "O -0.708 -1.766 4.738", "H 2.795 1.164 0.886", "H 0.869 -1.192 -0.196", "H -0.794 -2.388 -2.133", "H -2.746 -0.263 -2.040", "H -2.860 2.446 -1.043", "H -1.195 3.214 -3.304", "H 0.718 1.887 -5.000", "H 0.560 -0.881 -4.224", "H 1.750 2.654 -2.382", "H -0.548 2.105 0.559", "H 2.385 1.188 -2.716", "H 0.830 -2.243 2.165", "H 0.471 -0.710 4.354", "H -1.034 -0.204 1.477", "H -2.021 -0.498 0.315", "H -1.284 -2.162 1.740", "H -0.979 -3.714 1.841", "H -1.557 -1.322 4.894", "H -0.829 -2.267 3.898"], "intermediate 1": ["O 1.344 -0.652 -2.206", "Si 0.897 -0.375 -0.622", "N 1.741 -1.045 0.744", "Si 0.888 -1.701 2.096", "N -0.464 -0.620 2.421", "Si -1.602 -0.372 1.109", "N -2.198 -1.953 0.719", "Si -0.976 -3.107 0.351", "N 0.136 -3.207 1.660", "N -0.026 -2.301 -0.941", "N -0.693 0.261 -0.232", "O 1.775 1.159 -0.606", "P 1.730 2.690 -0.404", "O 1.972 3.003 1.115", "O 0.234 3.149 -0.651", "O 2.725 3.405 -1.243", "O -2.069 0.368 -2.686", "O 0.534 1.941 2.968", "O -0.728 2.730 -3.021", "H 1.877 0.069 -2.572", "H 2.540 -0.468 1.015", "H 1.772 -1.841 3.265", "H -0.946 -0.877 3.289", "H -2.682 0.556 1.482", "H -3.061 -2.012 0.175", "H -1.505 -4.411 -0.080", "H 0.719 -4.046 1.691", "H -0.585 -2.149 -1.787", "H -0.680 1.286 -0.212", "H 0.772 -2.871 -1.238", "H 1.369 2.549 1.802", "H -0.118 3.004 -1.597", "H -1.760 -0.351 -3.257", "H -1.640 0.200 -1.806", "H -0.250 2.483 3.150", "H 0.182 1.026 2.779", "H -0.021 2.620 -3.675", "H -1.204 1.859 -2.996"], "intermediate 2": ["O 0.547 2.109 1.234", "Si -0.144 0.890 0.367", "N -0.294 -0.020 2.342", "Si -0.904 -1.694 2.517", "N 0.138 -2.639 1.520", "Si 0.279 -2.101 -0.122", "N -1.342 -1.977 -0.755", "Si -2.487 -1.008 0.169", "N -2.461 -1.652 1.779", "N -1.841 0.594 0.156", "N 0.902 -0.461 -0.130", "O -0.267 1.463 -3.658", "P 0.751 1.778 -2.495", "O 1.446 3.064 -2.779", "O 1.736 0.549 -2.400", "O -0.039 1.790 -1.168", "O 2.679 -0.186 2.913", "O -1.417 -0.861 -3.381", "O 1.602 4.213 -0.222", "H 0.898 2.863 0.698", "H 0.674 0.058 2.687", "H -0.931 -2.141 3.919", "H 0.933 -3.105 1.959", "H 1.131 -3.007 -0.907", "H -1.713 -2.909 -0.974", "H -3.832 -1.047 -0.428", "H -3.243 -1.395 2.385", "H -2.205 1.149 -0.621", "H 1.771 -0.438 0.415", "H -0.723 0.560 -3.561", "H 2.528 4.377 0.011", "H 1.492 -0.001 -1.556", "H 3.057 0.451 2.288", "H -0.851 0.654 2.876", "H 2.854 -1.050 2.507", "H -1.010 -1.519 -3.966", "H 1.625 3.893 -1.154", "H -1.338 -1.242 -2.467"], "saddle 2": ["O 0.525 2.133 1.235", "Si -0.166 0.908 0.378", "N -0.277 -0.009 2.302", "Si -0.886 -1.687 2.499", "N 0.155 -2.627 1.497", "Si 0.269 -2.106 -0.146", "N -1.349 -1.965 -0.767", "Si -2.495 -1.006 0.170", "N -2.449 -1.654 1.777", "N -1.859 0.599 0.163", "N 0.911 -0.451 -0.143", "O -0.217 1.461 -3.659", "P 0.793 1.724 -2.469", "O 1.513 3.007 -2.727", "O 1.706 0.472 -2.328", "O -0.052 1.776 -1.163", "O 2.661 -0.162 2.878", "O -1.440 -0.846 -3.408", "O 1.571 4.222 -0.230", "H 0.873 2.887 0.696", "H 0.695 0.063 2.643", "H -0.888 -2.114 3.907", "H 0.955 -3.090 1.930", "H 1.124 -2.991 -0.950", "H -1.722 -2.889 -1.010", "H -3.842 -1.057 -0.420", "H -3.230 -1.413 2.392", "H -2.219 1.147 -0.621", "H 1.751 -0.446 0.449", "H -0.694 0.572 -3.581", "H 2.488 4.408 0.021", "H 1.398 -0.065 -1.349", "H 3.101 0.453 2.270", "H -0.826 0.661 2.851", "H 2.912 -1.040 2.551", "H -1.055 -1.515 -3.994", "H 1.623 3.864 -1.150", "H -1.357 -1.223 -2.495"], "intermediate 3": ["O 0.465 2.161 1.244", "Si -0.195 0.940 0.364", "N -0.319 0.020 2.304", "Si -0.954 -1.645 2.541", "N 0.103 -2.609 1.574", "Si 0.223 -2.166 -0.078", "N -1.367 -1.981 -0.730", "Si -2.523 -0.996 0.171", "N -2.499 -1.611 1.791", "N -1.879 0.605 0.139", "N 0.917 -0.484 -0.064", "O -0.154 1.505 -3.657", "P 0.891 1.730 -2.466", "O 1.473 3.106 -2.645", "O 1.855 0.566 -2.401", "O -0.005 1.708 -1.168", "O 2.732 -0.343 2.140", "O -1.344 -0.868 -3.419", "O 1.422 4.276 -0.190", "H 0.806 2.929 0.714", "H 0.640 0.107 2.662", "H -0.975 -2.040 3.957", "H 0.903 -3.051 2.030", "H 1.103 -3.034 -0.868", "H -1.755 -2.888 -1.011", "H -3.859 -1.057 -0.441", "H -3.296 -1.380 2.387", "H -2.225 1.133 -0.665", "H 1.698 -0.485 0.631", "H -0.601 0.609 -3.598", "H 2.328 4.507 0.062", "H 1.364 -0.246 -0.992", "H 3.449 0.306 2.063", "H -0.874 0.710 2.822", "H 3.174 -1.172 2.385", "H -0.922 -1.541 -3.975", "H 1.493 3.911 -1.112", "H -1.297 -1.231 -2.502"], "intermediate 4": ["O 1.572 -0.771 -2.215", "Si 1.096 -0.458 -0.657", "N 1.769 -1.089 0.803", "Si 0.812 -1.702 2.104", "N -0.509 -0.546 2.302", "Si -1.615 -0.351 0.988", "N -2.176 -1.898 0.507", "Si -0.961 -3.095 0.251", "N 0.044 -3.185 1.640", "N 0.103 -2.328 -0.981", "N -0.587 0.255 -0.384", "O 1.919 1.054 -0.608", "P 1.720 2.603 -0.352", "O 2.255 2.844 1.134", "O 0.224 2.879 -0.391", "O 2.595 3.384 -1.278", "O -1.975 0.335 -2.818", "O 0.674 1.951 3.050", "O -0.963 2.867 -2.839", "H 2.122 -0.064 -2.585", "H 2.531 -0.491 1.131", "H 1.598 -1.828 3.339", "H -1.016 -0.688 3.184", "H -2.685 0.622 1.232", "H -3.053 -1.976 -0.011", "H -1.495 -4.387 -0.201", "H 0.578 -4.048 1.765", "H -0.390 -2.194 -1.872", "H -0.445 1.297 -0.300", "H 0.897 -2.937 -1.209", "H 1.644 2.495 1.852", "H -0.531 2.930 -1.947", "H -1.539 -0.173 -3.519", "H -1.141 0.157 -1.274", "H -0.059 2.571 3.190", "H 0.245 1.105 2.769", "H -1.606 3.592 -2.863", "H -1.654 1.266 -2.935"], "saddle 3": ["O 1.563 -0.722 -2.160", "Si 1.162 -0.320 -0.616", "N 1.783 -1.087 0.782", "Si 0.819 -1.732 2.068", "N -0.480 -0.559 2.292", "Si -1.593 -0.348 0.986", "N -2.190 -1.877 0.510", "Si -1.014 -3.119 0.238", "N 0.029 -3.200 1.609", "N 0.006 -2.429 -1.021", "N -0.549 0.275 -0.375", "O 1.963 1.160 -0.549", "P 1.697 2.717 -0.326", "O 2.192 2.989 1.165", "O 0.194 2.922 -0.407", "O 2.564 3.506 -1.248", "O -1.913 0.274 -2.811", "O 0.701 1.931 3.059", "O -0.942 2.821 -2.885", "H 2.112 -0.053 -2.599", "H 2.622 -0.606 1.118", "H 1.627 -1.885 3.287", "H -0.986 -0.716 3.172", "H -2.640 0.650 1.233", "H -3.089 -1.942 0.030", "H -1.638 -4.412 -0.090", "H 0.541 -4.074 1.747", "H -0.474 -2.232 -1.903", "H -0.455 1.325 -0.299", "H 0.828 -2.992 -1.254", "H 1.608 2.580 1.876", "H -0.533 2.919 -1.986", "H -1.475 -0.246 -3.502", "H -1.081 0.143 -1.277", "H -0.043 2.513 3.276", "H 0.286 1.081 2.767", "H -1.588 3.540 -2.952", "H -1.610 1.207 -2.954"], "saddle 4": ["O 0.877 -0.329 -2.280", "Si 0.471 -0.542 -0.734", "N 1.587 -0.898 0.516", "Si 0.975 -1.457 2.037", "N -0.282 -0.312 2.473", "Si -1.613 -0.149 1.361", "N -2.246 -1.752 1.102", "Si -1.113 -2.941 0.615", "N 0.176 -2.973 1.744", "N -0.339 -2.234 -0.913", "N -0.894 0.376 -0.153", "O 1.841 1.589 -0.485", "P 1.372 3.019 -0.432", "O 1.879 3.720 0.914", "O -0.226 3.007 -0.289", "O 1.761 3.907 -1.581", "O 1.635 1.933 -3.552", "O 1.120 2.194 2.979", "O -2.445 -1.571 -2.729", "H 1.183 0.548 -2.640", "H 2.249 -0.122 0.604", "H 2.018 -1.554 3.067", "H -0.617 -0.432 3.436", "H -2.660 0.773 1.822", "H -3.198 -1.839 0.739", "H -1.681 -4.249 0.270", "H 0.768 -3.806 1.731", "H -1.073 -2.125 -1.649", "H -0.544 2.060 -0.167", "H 0.351 -2.894 -1.299", "H 1.616 3.183 1.718", "H -2.104 -1.214 -3.564", "H 1.693 2.711 -2.944", "H -1.617 0.458 -0.877", "H 0.555 2.663 3.611", "H 0.615 1.378 2.743", "H -3.040 -2.288 -2.996", "H 0.951 2.167 -4.198"]}, "run_times": ["search by a learned potential (OrbMol-v2) plus a model of solvation (38 atoms): 1,391 s on 32 vCPUs (AMD EPYC).", "convergence of saddles, with the descents to their ends, by B3LYP-D4 in C-PCM water, in PySCF, 7 runs (38 atoms): 741 to 2,218 s each on 16 vCPUs (AMD EPYC, Intel Xeon).", "relaxation of the lowest candidates by B3LYP-D4 in C-PCM water, in PySCF, 12 runs (29 to 38 atoms): 113 to 1,417 s each on 16 vCPUs (AMD EPYC, Intel Xeon).", "vibrations by B3LYP-D4 in C-PCM water, in PySCF, 22 runs (29 to 38 atoms): 863 to 1,874 s each on 32 vCPUs (AMD EPYC, Intel Xeon).", "def2-TZVPD single points in PySCF, in four functionals in SMD water, and in ωB97M-V also in C-PCM and a vacuum, 11 runs (38 atoms): 968 to 1,385 s each on 16 vCPUs (AMD EPYC, Intel Xeon).", "search by a learned potential (OrbMol-v2) plus a model of solvation, 7 runs (17 to 29 atoms): 134 to 668 s each on 16 vCPUs (AMD EPYC, Intel Xeon).", "relaxation of the lowest candidates by B3LYP-D4 in C-PCM water, in PySCF, 2 runs (21 atoms): 229 to 294 s each on 8 vCPUs (AMD EPYC).", "vibrations by B3LYP-D4 in C-PCM water, in PySCF, 4 runs (17 to 21 atoms): 212 to 617 s each on 16 vCPUs (AMD EPYC, Intel Xeon).", "def2-TZVPD single points in PySCF, in four functionals in SMD water, and in ωB97M-V also in C-PCM and a vacuum, 5 runs (8 to 21 atoms): 177 to 637 s each on 4 vCPUs (AMD EPYC, Intel Xeon).", "relaxation of the lowest candidates by B3LYP-D4 in C-PCM water, in PySCF, 3 runs (8 to 17 atoms): 66 to 276 s each on 4 vCPUs (AMD EPYC, Intel Xeon).", "search by a learned potential (OrbMol-v2) plus a model of solvation (8 atoms): 161 s on 4 vCPUs (AMD EPYC).", "vibrations by B3LYP-D4 in C-PCM water, in PySCF (8 atoms): 79 s on 4 vCPUs (AMD EPYC).", "def2-TZVPD single points in PySCF, in four functionals in SMD water, and in ωB97M-V also in C-PCM and a vacuum, 2 runs (29 atoms): 907 to 1,252 s each on 8 vCPUs (AMD EPYC)."]}